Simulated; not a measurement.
{"formula": "WCoP", "space_group": "P-62m", "property": "relaxed structure and formation energy", "method": {"name": "r²SCAN", "program": "our DFT code", "known_error": "On compounds other than oxides and halides in our tests, it missed measured formation enthalpies by 0.06 eV per atom and volumes by 1.6% on average. Its competing phases and elements may have used any of our builds. Put on one zero, their energies agreed within 0.13 meV per atom in nine of ten, but about one magnetic run in fifty ended in another state."}, "notes": ["A learned potential took the relaxation's first steps, and DFT finished it. No distortion of lower symmetry was looked for, except any that an order of spins or orbitals brings, so the crystal may be unstable against one.", "The values with spin–orbit coupling rest on a further run, with no atom moved. All the others leave it out. In our tests on six compounds, our DFT code and VASP differed by 0.01 eV per atom on average in the coupling's effect on the formation energy.", "The hull is built from a list of measured and predicted phases of these elements, in the same method. Most of those were relaxed by a learned potential and then loosely by DFT, which in a few left the potential's cell as it was.", "In our tests the cohesive energies of 22 transition metals missed by 0.4 eV per atom on average, and a compound carries its elements' errors in proportion.", "The states at the Fermi level are averaged over about 0.1 eV.", "A label such as P1 counts that element's sites, in the structure's order.", "The formation energy is relative to bcc W, ferromagnetic fcc Co (lower in r²SCAN than its usual form) and black P (measured enthalpies usually start from red P or else from white P, which lies higher).", "r²SCAN puts the magnetic metals Cr, Fe and Co too low in energy beside many of their compounds, so one that has been made can seem unstable, most of all where that element is among its competing phases. In our tests, the formation energies of CoSb, Co₂P, Zr₂Co, HfCo₂, FeGe, FeSi and Cr₃Si lay about 0.1 to 0.2 eV per atom above measured ones, but those of Pt's alloys with Cr or Fe (CrPt₃, FePt, FePt₃ and Fe₃Pt) lay about as far below."], "caution": "Some of these results are doubtful; see the notes after them.", "values": {"formation_energy_eV_per_atom": -0.365, "energy_above_hull_meV_per_atom": 9, "cohesive_energy_eV_per_atom": 5.72, "band_gap_eV": 0.0, "states_at_fermi_level_per_eV_per_atom": 0.64, "unenhanced_sommerfeld_coefficient_mJ_per_K2_per_mol_of_atoms": 1.5, "density_g_per_cm3": 12.63, "volume_Å3_per_atom": 12.0, "magnetic_order": "none", "formation_energy_with_spin_orbit_eV_per_atom": -0.347, "band_gap_with_spin_orbit_eV": 0.0, "states_at_fermi_level_with_spin_orbit_per_eV_per_atom": 0.65, "dimensions_of_bonding": 3, "is_polar": false, "nearest_neighbours_Å": {"Co–P": 2.16, "W–P": 2.35}, "neighbours": {"W": "5 P (1 at 2.35 and 4 at 2.57 Å), 6 Co (2 at 2.68 and 4 at 2.80 Å) and 4 W at 3.01 Å [1 more P at 3.40 Å]", "Co": "4 P (2 at 2.16 and 2 at 2.40 Å), 2 Co at 2.58 Å and 6 W (2 at 2.68 and 4 at 2.80 Å) [CoP₄ tetrahedron, uneven bonds, angles 100 to 113°]", "P1": "3 W at 2.35 Å and 6 Co at 2.40 Å", "P2": "3 Co at 2.16 Å and 6 W at 2.57 Å [PCo₃W₆ tricapped trigonal prism]"}, "lowest_mixture_of_other_formulas": [{"formula": "WCoP2", "space_group": "P6_3/mmc", "share_of_atoms": 0.444, "formation_energy_eV_per_atom": -0.499, "structure_is_from": "OQMD"}, {"formula": "Co2P", "space_group": "Fm-3m", "share_of_atoms": 0.333, "formation_energy_eV_per_atom": -0.455, "structure_is_by_analogy": true}, {"formula": "W", "share_of_atoms": 0.222}], "energy_above_that_mixture_meV_per_atom": 9}, "structure": {"cell": {"a": 5.749, "c": 3.773}, "sites": [["W", "3f", 0.4094, 0, 0], ["Co", "3g", 0.7407, 0, 0.5], ["P", "1a", 0, 0, 0], ["P", "2d", "1/3", "2/3", 0.5]], "relaxed_in": "r²SCAN", "before_relaxation": {"source": "a calculated one from the Open Quantum Materials Database", "space_group": "P-62m", "cell": {"a": 5.786, "c": 3.786}, "sites": [["W", "3f", 0.41, 0, 0], ["Co", "3g", 0.7416, 0, 0.5], ["P", "1a", 0, 0, 0], ["P", "2d", "1/3", "2/3", 0.5]]}}, "notes_on_the_results": {"notes": ["Through its 5 P, W shares edges with 6 W and 6 Co, and corners with 10 W (W–P–W 120 to 140°) and 6 Co. Through its 4 P, Co shares edges with 6 W and 2 Co, and corners with 6 W and 10 Co (Co–P–Co 103 to 144°).", "The Co₂P in the mixture lies 50 meV per atom below a measured form, which is in space group Pnma (COD 9009202).", "Another structure of this formula, one from the Materials Project in space group Pnma, lies 2 meV per atom below the crystal, which counts as a tie, and has nearly the same volume.", "The relaxed crystal is itself among the listed phases, one built by analogy.", "No lower state came from starting with parallel or opposed spins."]}, "run_times": {"relaxation_and_ground_state": ["The learned potential PET-OMat, first guess at the structure, which DFT may not use (9 atoms): 15 s on 4 vCPUs (AMD EPYC).", "Our DFT code, r²SCAN single point, 8 runs: from 8 s (9 atoms, 360 k-points, light settings) to 36 s (18 atoms, 180 k-points, spin-polarised, light settings) on 4 vCPUs (AMD EPYC), summing to 2.6 min.", "Our DFT code, r²SCAN single point, 3 runs (18 atoms, 180 k-points, spin-polarised, light settings): 16 to 24 s each on 16 vCPUs, summing to 60 s.", "Our DFT code, r²SCAN relaxation (9 atoms, 490 k-points, 5 steps): 23 s on 4 vCPUs (AMD EPYC).", "Our DFT code, r²SCAN single point with band energies (9 atoms, 539 k-points, bands at 185 k-points): 24 s on 4 vCPUs (AMD EPYC).", "Our DFT code, r²SCAN single point with density of states (9 atoms, 200 k-points, 1,600-point k-mesh for the density of states): 14 s on 4 vCPUs (AMD EPYC).", "Our DFT code, r²SCAN+SOC single point with density of states (9 atoms, 200 k-points, 1,600-point k-mesh for the density of states): 21 s on 16 vCPUs (AMD EPYC).", "Together these used 37 vCPU-minutes."]}}